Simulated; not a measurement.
{"formula": "Zr6RhSn2", "space_group": "P-62m", "property": "optical response and colour of a metal", "method": {"name": "r²SCAN", "program": "dft", "known_error": "In our tests on 21 metals, its reflectance near 633 nm missed the measured one by 4 percentage points in the median, but by 19 to 28 in copper, TiN and AuAl₂, and in an earlier test by 38 in VN."}, "notes": ["The spectrum is that of independent particles, without local fields or spin–orbit coupling. The free electrons' damping isn't calculated, but taken as 0.1 eV. The transitions between bands are smeared by 0.1 eV, and their lifetimes, which would smooth peaks and dips, are left out.", "A reflectance is a flat surface's at normal incidence, and the colour is that of its mirror reflection in daylight. They and ε are means over polarisations. The film is free-standing and has that mean ε, and the sunlight is AM1.5G. The sphere is far smaller than the wavelength, and a value for a range is a mean over photon energy. The dip is the lowest clear local minimum from 390 to 750 nm, and its place is only rough.", "The lowest plasmon is taken as the first energy at which ε₁ rises through zero with an ε₂ under 2, or under 5 if that zero is sharp. The strongest peak of energy loss can lie far higher. Over 8 eV ε₁ often grazes zero, so the plasmon can be many eV wide, and another zero could have counted. Its energy hasn't been tested against measurement."], "structure": {"cell": {"a": 8.055, "c": 3.512}, "sites": [["Zr", "3f", 0.4002, 0, 0], ["Zr", "3g", 0.7498, 0, 0.5], ["Rh", "1a", 0, 0, 0], ["Sn", "2d", "1/3", "2/3", 0.5]], "relaxed_in": "r²SCAN", "starting_structure": "a calculated one from the Open Quantum Materials Database"}, "values": {"unscreened_plasma_energy_of_free_electrons_eV": 3.75, "least_unscreened_plasma_energy_over_polarisations_eV": 2.31, "polarisation_of_plasmon_and_onset": "along c", "lowest_plasmon_eV": 16.58, "interband_onset_eV": null, "reflectance_percent": {"450 nm": 48, "550 nm": 51, "633 nm": 55, "650 nm": 55}, "permittivity_at_633_nm": {"ε1": -0.72, "ε2": 20}, "dip_in_reflectance": {"wavelength_nm": 390, "reflectance_percent": 42}, "interband_ε2": {"0.5 eV": 42, "0.75 eV": 31, "1 eV": 28, "1.25 eV": 28, "1.5 eV": 26, "2 eV": 19, "3 eV": 12, "5 eV": 9.8}, "plasmonic_quality_−ε1/ε2_at_633_nm": 0.04, "colour_CIELAB": {"L*": 77, "a*": 2, "b*": 3, "C*": 4}, "sunlight_absorbed_by_an_opaque_piece_percent": 44, "daylight_through_a_10_nm_film_percent": 27, "width_of_hyperbolic_range_eV": 0.0, "absorption_of_a_small_sphere_in_water_um2_per_um3": {"400 to 700 nm": 16, "700 to 1350 nm": 5.0}, "mean_interband_ε2_from_800_to_2500_nm": 29}, "ground_state": {"method": "r²SCAN", "program": "dft", "energy_above_hull_meV_per_atom": 0, "magnetic_order": "none"}, "notes_on_the_results": {"notes": ["The free electrons' plasma energy is 3.75 eV (2.3 across c and 5.6 along c). The plasmon is given for light polarised along c, where the crystal conducts best. That polarisation's ε₁ first rises through zero at 3.02 eV, but with an ε₂ of 8.4 that is too damped to count as a plasmon. The lowest zero that is sharp, or has little loss, is the plasmon at 16.58 eV.", "Up to 8 eV, the mean ε₂ of the transitions between bands has a local peak of 8.4 at 6.3 eV. For light polarised along c, the ε₂ of the transitions between bands is already over 1 at 0.3 eV, the lowest energy that is looked at, so no onset is given. A clear window, in which it stays under 1 just above the plasmon, is looked for only where the plasmon lies under 5 eV.", "At 633 nm, by axis, ε is 2.2 + 20i across c and −6.5 + 20i along c. Depending on the polarisation, it reflects 52% across c and 61% along c, a contrast of 9 points.", "The absorption of a small sphere of it in water has no strong, clear peak between 0.5 and 5 eV, but rises to 55 μm² per μm³ by 5 eV. The sphere's plasmon needs ε₁ near −3.5 and a small ε₂.", "From 0.60 eV to 3.01 eV, ε₁ is negative for one polarisation and positive for another, and that is the widest of several such stretches. But to count as hyperbolic it has to be larger in size than ε₂ in both, and no such range is 0.05 eV wide. Within that stretch it comes nearest at 1.02 eV, where ε is 11 + 29i across c and −18 + 29i along c."]}, "run_times": {"this_property": ["r²SCAN single point with independent-particle optics (9 atoms, 432 k-points, 92 empty bands): 26 min on 4 vCPUs (AMD EPYC)."]}}